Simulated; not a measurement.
{"formula": "Ba2MgSi2O7", "space_group": "C2/c", "property": "point defect", "of": {"defect": "Mg on Ba's site"}, "method": {"name": "r²SCAN supercell at one k-point, searched from several starting structures in PBEsol, relaxed in VASP, given its energies by single points in our DFT code, corrected for its size, and set against HSE06's band edges", "program": "VASP 6.6.1 for the supercells' structures, with our DFT code for their energies, our DFT code for the band edges and the permittivity, and pydefect 0.10.1 for the correction", "known_error": "This sort of defect wasn't checked systematically, but donors' levels deeper than 0.1 eV were 0.4 eV from measured ones on average, and anion vacancies' 0.6 eV, and localised holes were up to 0.8 eV too deep; formation energies were 0.5 eV off for Schottky and Frenkel pairs, nearly all in halides, and a like calculation of neutral oxygen vacancies was 0.8 eV off. All those tests but the oxygen vacancies' had VASP's energies for the supercells, and not our DFT code's. The cells weren't relaxed again in our DFT code, which would usually change the energies only slightly. A capture's relaxation and emission peak are more sensitive to that."}, "notes": ["Charges from +2 to −2 were calculated, in a supercell of 72 atoms whose images lie 9.6 Å apart. There, at one mean-value k-point, away from Γ, VASP relaxed 19 defect structures with PBEsol, and then, with r²SCAN, the best at each charge that the defect held. A relaxation stops, often at its first step in the second functional, once it is predicted to gain under 4 meV more in the first or 8 meV in the second, and that gain is counted. One that runs out of steps may have up to 50 meV left. The size correction (after Kumagai and Oba) uses a static permittivity of 7.3 to 9.7 by axis.", "O₂ is taken as no richer than at 1000 K and 1 bar, and all else is at 0 K.", "An electron that might trap itself beside it wasn't sought. Only the nearest neighbours are listed, so longer bonds may be left out. HSE06 often makes so wide a gap too narrow, by a few tenths of an eV or, in the widest, by over 2 eV, so levels may lie further from one edge or both than is given, and one just inside the true gap may be missed. The edges' error also passes into the formation energies of charged states, and of those with a shallow or localised carrier.", "The remaining notes are on the crystal's structure and ground state.", "The gap in r²SCAN is typically 20 to 30% too narrow, by our tests."], "caution": "Some of these results are doubtful; see the notes after them.", "values": {"host_band_gap_eV": 6.25, "stable_charges": [1, 0, -1], "transition_levels": [{"charges": "+1/0", "above_valence_band_eV": 1.35, "below_conduction_band_eV": 4.9, "kind": "hole localised at the defect"}, {"charges": "0/-1", "above_valence_band_eV": 5.59, "below_conduction_band_eV": 0.66}], "formation_energy_with_fermi_level_at_valence_band_top_eV": {"+1": 0.71, "0": 2.06, "-1": 7.66, "-2": 14.05}, "formation_energy_with_fermi_level_in_mid_gap_eV": 2.06, "growth_for_these_energies": {"favours_the_defect": "most", "chemical_potentials_from_elements_at_0_K_eV": {"Mg": -5.11, "Ba": -5.99}, "in_equilibrium_with": ["solid BaSiO₃ from the Materials Project", "solid Mg₂SiO₄ from the Materials Project"]}, "opposite_growth": {"chemical_potentials_from_elements_at_0_K_eV": {"Mg": -1.42, "Ba": -1.84}, "in_equilibrium_with": ["solid BaSiO₃ from the Materials Project", "solid Ba₂SiO₄ from the Materials Project"], "adds_to_formation_energy_eV": 0.46}, "unpaired_electrons": {"+1": 1, "0": 0, "-1": 1}, "capture_of_a_carrier": {"charge_before": 1, "captures": "electron", "zero_phonon_line_eV": 4.9, "relaxation_energy_eV": 1.28, "mean_phonon_energy_meV": 70, "huang_rhys_factor": 18.5, "classical_barrier_to_nonradiative_capture_eV": 2.55, "emission_peak_if_radiative_eV": 3.62, "emission_width_at_300_K_eV": 0.75}}, "structure": {"cell": {"a": 8.429, "b": 10.739, "c": 8.463, "beta": 110.77}, "sites": [["Ba", "8f", 0.2264, 0.0437, 0.4742], ["Mg", "4e", 0, 0.7417, 0.25], ["Si", "8f", 0.1145, 0.2835, 0.1367], ["O", "4e", 0, 0.3343, 0.25], ["O", "8f", 0.0291, 0.3523, 0.9551], ["O", "8f", 0.1105, 0.1337, 0.132], ["O", "8f", 0.1983, 0.1567, 0.7673]], "relaxed_in": "r²SCAN", "starting_structure": "a calculated one from the Materials Project"}, "ground_state": {"method": "r²SCAN", "program": "our DFT code", "energy_above_hull_meV_per_atom": 0, "magnetic_order": "none"}, "notes_on_the_results": {"notes": ["Aligned by the mean electrostatic potential, HSE06's valence-band top lies 0.81 eV below r²SCAN's, and its conduction-band bottom 0.25 eV above r²SCAN's, whose gap is 5.19 eV with the supercell's settings. Unless it is said below, a deep level stays put while those edges move, so its depth changes by that edge's shift.", "The formation energies and levels are from single points in our DFT code with r²SCAN, at the same k-point, on the structures that VASP relaxed: the perfect cell's and the defect's at charges of +2, 0, −1 and −2, and also as the trapped hole distorts it. The elements' energies are our DFT code's too, as the chemical potentials are. The structures, the spins, the orbitals that decide which states count and the relaxation that follows a capture are VASP's. So are r²SCAN's own gap and band edges above, and the energy by which the perfect crystal traps a carrier, which therefore compares only roughly with the energies here.", "At the level (+1/0) the hole is localised on a single O (one with 1 Ba, 1 Mg and 1 Si neighbours). Its energy is taken from the orbital that it empties, in the distorted cell with that orbital filled, since r²SCAN would spread it out, and moves with the valence-band top from r²SCAN to HSE06.", "At a charge of 0, it has 4 O at 2.03 to 2.24 Å, where Ba had 8 O at 2.70 to 2.94 Å (of which 4 O are now 3.46 to 4.04 Å away), and lies 1.1 Å off the site. At a charge of −1, with one unpaired electron and 44% of the atoms' spin on one Mg, it has 3 O at 2.03 to 2.15 Å, where Ba had 8 O at 2.70 to 2.94 Å (of which 5 O are now 3.30 to 3.82 Å away), and lies 0.9 Å off the site. At a charge of +1 the defect has the localised hole. 68% of its orbital is on one O, with 22% on another O nearby. The first O's bond to Si, of 1.61 Å, lengthens by 0.05 Å, its bond to Mg, of 1.90 Å, lengthens by 0.08 Å, and its bond to Ba, of 2.67 Å, lengthens by 0.18 Å.", "At a charge of +1 the defect can capture an electron from the conduction-band bottom, which frees 4.90 eV. The atoms then move, by 3.2 amu^½ Å in mass-weighted distance, and give 1.28 eV to phonons, so the emission peaks at 3.62 eV. Of that relaxation, 0.36 eV is the correction for the cell's size, mostly for the ions' polarisation beyond it. The motion and its forces are only those within the cell. By the forces that set off that motion, the phonons' mean energy is 70 meV, and so the Huang–Rhys factor is 18. That makes the band 0.70 eV wide at half its height in the cold, and 0.75 eV at 300 K. The two states' parabolas cross 2.6 eV up, which is the classical barrier to capture without light. Any error in HSE06's gap passes into these energies. Stiff modes rule the phonons' mean energy, so the Huang–Rhys factor is a lower bound. In our tests in GaN, this method's emission peaks were 0.15 to 0.9 eV too low.", "By this method a hole also traps itself in the perfect crystal, by 0.79 eV, so no more than the rest of its depth binds it to the defect.", "With the Fermi level at the valence-band top, the formation energy is 2.53 eV at a charge of +2. By these runs that charge is never stable, and in a larger cell the defect may not keep it.", "Another form of this crystal is 1 meV per atom lower, so this one may be unstable to a distortion that this supercell can't hold."]}, "run_times": {"this_property": ["Our DFT code, r²SCAN single point (24 atoms, 30 k-points): 12 s on 4 vCPUs (AMD EPYC).", "Our DFT code, HSE06 single point with band energies (24 atoms, 18 k-points, bands at 1 k-point): 72 s on 16 vCPUs (AMD EPYC).", "Our DFT code, r²SCAN single point with band energies (24 atoms, 63 k-points, bands at 4 k-points): 9 s on 16 vCPUs (AMD EPYC).", "Our DFT code, r²SCAN DFPT Γ-point phonons, permittivity and Born charges with their ground state (24 atoms, 30 k-points, further k-points of its own for the field's response): 49 s on 16 vCPUs (AMD EPYC).", "pydefect, finite-size charge corrections, 34 runs: 2 to 4 s each on 4 vCPUs (AMD EPYC), summing to 87 s.", "Our DFT code, r²SCAN single point, 6 runs (72 atoms, 1 k-point): from 31 s to 73 s (spin-polarised, charged cell) on 4 vCPUs (Intel Xeon), summing to 4.8 min.", "Our DFT code, r²SCAN single point with band energies (24 atoms, 63 k-points, bands at 13 k-points): 37 s on 4 vCPUs (Intel Xeon).", "Its runs, timed or not, include those on the perfect crystal, and any on an element, but not those behind its hull of competing phases."]}}